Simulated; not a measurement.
{"material": "amorphous C₈₉Si₁₁ at 3.020 g/cm³", "nominal_atomic_percent": {"C": 89.0, "Si": 11.0}, "how_its_cells_were_made": "Learned potentials (NEPs) cooled 6 melts of about 100 atoms (starting temperature 4800 to 5500 K) at 42 to 190 K/ps, at the stated density. Of several coolings of each, the amorphous one of lowest energy was annealed by the learned potential PET-MAD. The amorphous ones were 4 from NEP89. VASP, in r²SCAN+rVV10 without spin, then relaxed each glass's atoms at 0 K. Springs hindered gas molecules from forming while it was hot. The density is an input. So fast a quench leaves far more dangling bonds than a real film has, and the composition may really crystallise or unmix.", "cell": "Number 1 of 4. One cell's values scatter about the glass's.", "atoms_in_the_cell": {"C": 89, "Si": 11}, "structure": {"method": "A learned potential's quench, last relaxed in r²SCAN+rVV10 by our DFT code.", "cubic_cell_side_angstrom": 9.116, "positions_angstrom": {"C": [[0.05, 5.2, 7.5], [7.23, 2.36, 0.93], [4.21, 3.84, 2.68], [3.48, 4.76, 6.49], [1.88, 0.11, 4.78], [8.08, 4.87, 3.79], [2.59, 4.08, 0.83], [0.17, 7.85, 3.58], [2.46, 7.82, 2.82], [4.87, 2.7, 1.95], [1.32, 0.09, 8.44], [5.67, 0.47, 0.64], [0.78, 4.32, 8.37], [0.49, 2.96, 8.3], [7.01, 7.89, 2.21], [6.01, 2.7, 5.79], [5.26, 1.61, 8.9], [6.7, 5.56, 3.58], [7.56, 1.13, 4.96], [4.86, 5.09, 0.14], [3.39, 0.81, 1.82], [8.48, 2.45, 4.9], [7.97, 5.38, 1.29], [6.32, 3.05, 1.95], [8.65, 5.55, 2.48], [2.1, 0.92, 3.7], [4.58, 4.09, 4.11], [0.33, 6.76, 2.48], [2.07, 2.33, 3.72], [5.24, 1.27, 3.95], [2.53, 5.48, 4.24], [7.19, 0.83, 1.12], [1.92, 2.7, 1.16], [5.31, 7.16, 4.0], [2.43, 5.44, 2.83], [4.7, 0.13, 1.76], [1.36, 2.85, 2.57], [2.11, 6.57, 4.93], [9.09, 2.98, 2.54], [3.13, 4.49, 2.14], [8.9, 3.02, 6.05], [3.21, 4.28, 4.98], [8.6, 5.31, 5.13], [6.78, 2.7, 3.34], [8.49, 6.68, 5.48], [0.92, 7.29, 8.83], [0.64, 2.29, 0.44], [4.34, 2.56, 0.55], [8.97, 2.14, 7.26], [9.05, 7.32, 6.55], [6.82, 7.13, 3.52], [7.9, 8.88, 5.38], [7.45, 0.25, 2.51], [8.25, 0.18, 0.24], [2.42, 2.09, 6.0], [6.58, 2.31, 8.55], [7.37, 1.47, 7.5], [1.72, 0.83, 5.97], [4.95, 6.3, 1.09], [3.86, 3.91, 9.02], [5.43, 5.49, 4.41], [3.46, 3.7, 7.54], [2.96, 2.46, 7.25], [2.2, 0.15, 2.42], [7.76, 9.07, 7.95], [8.93, 4.48, 6.17], [1.71, 6.36, 0.55], [0.52, 0.75, 0.43], [6.76, 1.63, 6.15], [0.75, 6.59, 7.48], [2.51, 2.93, 4.89], [1.79, 6.59, 2.1], [6.8, 1.18, 3.63], [6.04, 3.78, 6.66], [6.34, 3.64, 7.95], [0.83, 0.3, 1.83], [8.14, 3.28, 3.68], [0.71, 0.61, 7.07], [6.08, 4.89, 8.63], [8.61, 2.73, 1.26], [5.54, 2.83, 4.41], [1.63, 4.99, 0.21], [8.68, 8.74, 6.68], [7.02, 7.68, 8.2], [4.56, 1.34, 2.64], [1.66, 7.82, 4.2], [3.07, 1.78, 0.81], [8.04, 7.66, 4.49], [8.95, 9.09, 2.71]], "Si": [[3.1, 0.93, 8.29], [3.86, 8.24, 7.1], [6.22, 4.98, 1.84], [7.67, 5.86, 8.6], [8.6, 7.59, 1.05], [5.98, 7.48, 6.77], [5.97, 7.77, 0.6], [2.49, 6.4, 6.68], [4.29, 7.46, 2.48], [4.85, 8.75, 5.07], [5.32, 5.39, 6.23]]}}, "density": {"method": "It's an input.", "g_per_cm3": 3.02}, "pressure": {"method": "The static pressure at that density, in r²SCAN+rVV10 by our DFT code.", "known_error": "It was within 1.5 GPa of VASP's in 19 films. It depends on the quench, and isn't a prediction of a deposited film's stress.", "gpa": 5.8}, "thermal_conductivity": {"method": "Calculated by the harmonic theory of Allen and Feldman, in r²SCAN+rVV10 without spin, by our plane-wave PAW DFT code. That relaxed the cell's atoms again at its volume, to 0.003 eV/Å, and found its force constants by perturbation theory, at 500 eV and the k-point (¼, ¼, ¼). They were interpolated to 4×4×4 wavevectors. The long-ranged forces of the Born charges are left out in this cell, where the filled and empty levels at that k-point, which may be a defect's, lie within 0.5 eV, and the levels there are smeared by 0.05 eV. A mode's diffusivity sums its couplings to the others by the heat flux, and we gave that sum's delta function a Gaussian's standard deviation of 2.6 meV, which is four spacings of the lower half of the modes. The modes have Bose–Einstein statistics, and the structure is frozen at every temperature. Anharmonicity, the long free paths of sound waves, any electrons' heat and a film's interfaces are left out.", "known_error": "It failed its check, and can read far too low. For 17 films of silicon nitride, silicon and carbon at room temperature, it gave a median 0.7 of the measured value, and 0.4 to 1.0 for eight in ten. It told them apart no better than one constant does. Hydrogenated silicon came out at a third of the measured value, and a bulk diamond-like carbon at under a tenth. Three carbon films read 0.8 to 1.5 at room temperature, and 0.4 to 0.9 at 100 K.", "cautions": ["Some of these results are doubtful; see the notes after them."], "at_300_k_w_per_m_k": 1.63, "along_x_y_and_z_at_300_k_w_per_m_k": [1.26, 1.7, 1.94], "by_temperature_w_per_m_k": {"100 K": 0.381, "150 K": 0.724, "200 K": 1.07, "250 K": 1.37, "300 K": 1.63, "400 K": 2.02, "500 K": 2.27, "600 K": 2.43}, "notes_on_the_results": {"cautions": ["In this cell, halving or doubling the Gaussian changes the value at 100 K by 21%."]}}, "notes_on_the_results": {"remarks": ["2 of the 6 melts ended with crystallites or stacked layers, and are left out."]}, "run_times": ["r²SCAN+rVV10 relaxation, perturbation theory and Allen–Feldman sums in our DFT code (100 atoms): 307 s on 16 vCPUs (AMD EPYC)."]}